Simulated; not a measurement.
{"formula": "Zr2TiNi3PdAs4", "space_group": "Pm", "property": "relaxed structure and formation energy", "method": {"name": "r²SCAN", "program": "dft", "known_error": "On compounds other than oxides and halides in our tests, it missed measured formation enthalpies by 0.06 eV per atom and volumes by 1.6% on average. Its competing phases and elements may have used any of our builds. Put on one zero, their energies agreed within 0.13 meV per atom in nine of ten, but about one magnetic run in fifty ended in another state."}, "notes": ["A learned potential took the relaxation's first steps, and DFT finished it. No distortion of lower symmetry was looked for, except any that an order of spins or orbitals brings, so the crystal may be unstable against one.", "The hull is built from a list of measured and predicted phases of these elements, in the same method. Most of those were relaxed by a learned potential and then loosely by DFT, which in a few left the potential's cell as it was.", "In our tests the cohesive energies of 22 transition metals missed by 0.4 eV per atom on average, and a compound carries its elements' errors in proportion.", "The states at the Fermi level are averaged over about 0.1 eV.", "A label such as Zr1 counts that element's sites, in the structure's order.", "The formation energy is relative to ω-Zr (lower in r²SCAN than its usual form), ω-Ti (lower in r²SCAN than its usual form), ferromagnetic fcc Ni, fcc Pd (ferromagnetic in r²SCAN, unlike the real metal; the moments lower that metal by about 10 meV per Pd atom) and black As (not its usual form).", "Our list of phases has no other structure of this formula, so none was compared."], "values": {"formation_energy_eV_per_atom": -0.819, "energy_above_hull_meV_per_atom": 43, "cohesive_energy_eV_per_atom": 4.96, "band_gap_eV": 0.0, "states_at_fermi_level_per_eV_per_atom": 0.18, "unenhanced_sommerfeld_coefficient_mJ_per_K2_per_mol_of_atoms": 0.42, "density_g_per_cm3": 7.58, "volume_Å3_per_atom": 16.19, "magnetic_order": "none", "dimensions_of_bonding": 3, "is_polar": true, "nearest_neighbours_Å": {"Ni–As": 2.33, "Pd–As": 2.51, "Zr–As": 2.61, "Ti–As": 2.64}, "neighbours": {"Zr1": "5 As (1 at 2.61, 2 at 2.69 and 2 at 2.75 Å), 5 Ni (1 at 2.86, 2 at 2.90 and 2 at 2.95 Å), 1 Pd at 3.11 Å and 2 Ti at 3.30 and 3.37 Å [1 more As at 3.53 Å]", "Zr2": "5 As (1 at 2.72, 2 at 2.75 and 2 at 2.82 Å), 2 Pd at 2.85 Å, 4 Ni (1 at 2.86, 2 at 2.96 and 1 at 3.02 Å) and 2 Ti at 3.31 Å [1 more As at 3.75 Å]", "Ti": "5 As (2 at 2.64, 2 at 2.66 and 1 at 2.68 Å), 1 Pd at 2.86 Å, 5 Ni (2 at 2.92, 1 at 2.96 and 2 at 3.01 Å) and 4 Zr (1 at 3.30, 2 at 3.31 and 1 at 3.37 Å)", "Ni1": "4 As (1 at 2.37, 2 at 2.39 and 1 at 2.42 Å), 2 Ni at 2.76 Å, 3 Zr (1 at 2.86 and 2 at 2.96 Å) and 1 Ti at 2.96 Å", "Ni2": "4 As (1 at 2.41, 1 at 2.49 and 2 at 2.50 Å), 2 Pd at 2.73 Å, 3 Zr (1 at 2.86 and 2 at 2.95 Å) and 2 Ti at 2.92 Å [NiAs₄ tetrahedron, angles 92 to 117°]", "Ni3": "4 As (2 at 2.33, 1 at 2.40 and 1 at 2.48 Å), 2 Ni at 2.76 Å, 3 Zr (2 at 2.90 and 1 at 3.02 Å) and 2 Ti at 3.01 Å [NiAs₄ tetrahedron, angles 98 to 114°]", "Pd": "4 As (2 at 2.51, 1 at 2.57 and 1 at 2.62 Å), 2 Ni at 2.73 Å, 3 Zr (2 at 2.85 and 1 at 3.11 Å) and 1 Ti at 2.86 Å [PdAs₄ tetrahedron, angles 99 to 117°]", "As1": "3 Ni (1 at 2.37 and 2 at 2.50 Å), 3 Zr (1 at 2.61 and 2 at 2.82 Å) and 1 Pd at 2.62 Å", "As2": "3 Ni (2 at 2.33 and 1 at 2.42 Å), 1 Pd at 2.57 Å, 1 Ti at 2.68 Å and 2 Zr at 2.75 Å", "As3": "4 Ni (2 at 2.39, 1 at 2.41 and 1 at 2.48 Å), 2 Ti at 2.66 Å and 3 Zr (1 at 2.72 and 2 at 2.75 Å)", "As4": "2 Ni at 2.40 and 2.49 Å, 2 Pd at 2.51 Å, 2 Ti at 2.64 Å and 2 Zr at 2.69 Å"}, "shortest_distances_of_other_pairs_Å": {"Zr–Zr": 3.81, "Ti–Ti": 3.81, "Pd–Pd": 3.81}, "lowest_mixture_of_other_formulas": [{"formula": "Zr2Ni3As3", "space_group": "Pnma", "share_of_atoms": 0.367, "formation_energy_eV_per_atom": -0.861, "structure_is_from": "OQMD"}, {"formula": "Ti3Ni4As4", "space_group": "Pm", "share_of_atoms": 0.333, "formation_energy_eV_per_atom": -0.76, "structure_is_from": "OQMD"}, {"formula": "Zr3Pd4As4", "space_group": "Pm", "share_of_atoms": 0.212, "formation_energy_eV_per_atom": -0.934, "structure_is_from": "OQMD"}, {"formula": "Zr2NiAs2", "space_group": "P6_3/mmc", "share_of_atoms": 0.069, "formation_energy_eV_per_atom": -1.142, "structure_is_from": "the Materials Project"}, {"formula": "ZrPd3", "space_group": "P6_3/mmc", "share_of_atoms": 0.018, "formation_energy_eV_per_atom": -0.847, "structure_is_from": "the Materials Project"}], "energy_above_that_mixture_meV_per_atom": 43}, "structure": {"cell": {"a": 6.365, "b": 3.805, "c": 7.352, "beta": 90.44}, "sites": [["Zr", "1a", 0, 0, 0], ["Zr", "1b", 0.4482, 0.5, 0.4981], ["Ti", "1a", 0.5043, 0, 0.8639], ["Ni", "1a", 0.1251, 0, 0.6278], ["Ni", "1b", 0.3265, 0.5, 0.1225], ["Ni", "1b", 0.8378, 0.5, 0.7356], ["Pd", "1a", 0.6024, 0, 0.2439], ["As", "1a", 0.1995, 0, 0.3121], ["As", "1a", 0.7503, 0, 0.5698], ["As", "1b", 0.2185, 0.5, 0.808], ["As", "1b", 0.7064, 0.5, 0.0411]], "relaxed_in": "r²SCAN", "before_relaxation": {"source": "a calculated one from the Open Quantum Materials Database", "space_group": "Pm", "cell": {"a": 6.35, "b": 3.825, "c": 7.422, "beta": 90.79}, "sites": [["Zr", "1a", 0, 0, 0], ["Zr", "1b", 0.4426, 0.5, 0.5023], ["Ti", "1a", 0.5039, 0, 0.8692], ["Ni", "1a", 0.1219, 0, 0.6297], ["Ni", "1b", 0.327, 0.5, 0.1246], ["Ni", "1b", 0.8285, 0.5, 0.7426], ["Pd", "1a", 0.6008, 0, 0.249], ["As", "1a", 0.1929, 0, 0.3148], ["As", "1a", 0.7449, 0, 0.5751], ["As", "1b", 0.2181, 0.5, 0.8109], ["As", "1b", 0.7082, 0.5, 0.0503]]}}, "notes_on_the_results": {"notes": ["Through its 5 As, Zr1 shares edges with 2 Zr, 2 Ti, 5 Ni and 1 Pd, and corners with 4 Zr (Zr–As–Zr 134 to 135°), 4 Ti, 5 Ni and 3 Pd. Through its 5 As, Zr2 shares edges with 2 Zr, 2 Ti, 4 Ni and 2 Pd, and corners with 4 Zr (Zr–As–Zr 134 to 135°) and 8 Ni. Through its 5 As, Ti shares edges with 4 Zr, 2 Ti, 5 Ni and 1 Pd, and corners with 4 Zr, 5 Ni and 3 Pd. Through its 4 As, Ni1 shares edges with 3 Zr, 1 Ti and 2 Ni, and corners with 5 Zr, 3 Ti, 6 Ni (Ni–As–Ni 105 to 128°) and 2 Pd. Through its 4 As, Ni2 shares edges with 3 Zr, 2 Ti and 2 Pd, and corners with 5 Zr and 8 Ni (Ni–As–Ni 99 to 128°). Through its 4 As, Ni3 shares edges with 3 Zr, 2 Ti and 2 Ni, and corners with 3 Zr, 2 Ti, 4 Ni (Ni–As–Ni 110 to 125°) and 4 Pd. Through its 4 As, Pd shares edges with 3 Zr, 1 Ti and 2 Ni, and corners with 3 Zr, 3 Ti, 6 Ni and 2 Pd (Pd–As–Pd 99°).", "No lower state came from starting with parallel or opposed spins.", "It has no gap, as the valence and conduction bands overlap, by at least 0.44 eV."]}, "run_times": {"relaxation_and_ground_state": ["The learned potential PET-OMat, first guess at the structure, which DFT may not use (11 atoms): 20 s on 4 vCPUs (AMD EPYC).", "r²SCAN single point, 4 runs (11 atoms): from 18 s to 27 s (both of those: 192 k-points, light settings) on 4 vCPUs (Intel Xeon), summing to 95 s.", "r²SCAN single point, 8 runs: from 15 s (11 atoms, 192 k-points, spin-polarised, light settings) to 52 s (22 atoms, 96 k-points, spin-polarised, light settings) on 16 vCPUs, summing to 4.3 min.", "r²SCAN relaxation (11 atoms, 210 k-points, 6 steps): 12 s on 16 vCPUs (AMD EPYC).", "r²SCAN single point with band energies, 2 runs (11 atoms, 240 k-points): 33 s (bands at 343 k-points) and 37 s (bands at 1,147 k-points) on 16 vCPUs.", "r²SCAN single point with band energies, 2 runs (11 atoms, 240 k-points, bands at 15 k-points): 49 to 50 s each on 4 vCPUs (Intel Xeon).", "Together these used 1.7 vCPU-hours."]}}